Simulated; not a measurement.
{"formula": "RbRuH2Cl8", "space_group": "P-1", "property": "orbital make-up of the electronic states", "method": {"name": "r²SCAN+rVV10, with Löwdin's projections of the states", "program": "our DFT code", "known_error": "In our tests on 61 crystals, our DFT code and VASP agreed within 0.05 eV on a centre and 1 point on a share nine times in ten, but another choice of orbitals often changes a share by 10 to 60% of itself, and typically moves a centre by 0.1 eV, or by 0.3 for an early metal's d and 0.7 for a metal's p."}, "notes": ["Our DFT code projects the states on free atoms' orbitals, made orthogonal by Löwdin's method, and our own script averages over energy, so counts and shares are approximate.", "A shell's centre is the mean energy of the middle 80% of its filled states, over all its element's atoms, and its marks are the means around their 10% and 90% points. Its count includes its share of the bonds, so a formally empty shell has one too.", "Energies are from the valence-band top, and states are counted down to −12 eV, or −17 for Rb 4p and Cl 3p. A shell may have gaps between its marks, so its centre is a mean and needn't be a level. Weight in a distant band can pull a mark far out, and the centre too.", "The shares of the highest filled and the lowest empty state are means over any states that are degenerate with them. Those within 0.3 eV can differ, since a flatter band nearby can outweigh that state.", "The rest of the states lies in shells that aren't named, such as most elements' outer s, or in no orbital, as between the atoms. Most metals' empty p shells aren't projected on, so their neighbours' counts and shares take in part of that weight.", "These states are calculated without spin–orbit coupling, which would split Rb 4p.", "The remaining notes are on the crystal's structure and ground state.", "Without a U, the gap in r²SCAN+rVV10 of a compound with moments on an open d shell can be several times too narrow.", "r²SCAN+rVV10 can choose the wrong magnetic order, or give one to a crystal that really has none."], "caution": "The crystal's structure or ground state is in some doubt; see the notes after the results.", "values": {"filled_shells": {"Rb 4p": {"electrons_per_atom": 6.0, "centre_eV": -8.65, "lower_mark_eV": -8.7, "upper_mark_eV": -8.6}, "Ru 4d": {"electrons_per_atom": 6.0, "centre_eV": -3.58, "lower_mark_eV": -4.6, "upper_mark_eV": -0.6}, "H 1s": {"electrons_per_atom": 0.4, "centre_eV": -5.11, "lower_mark_eV": -5.5, "upper_mark_eV": -4.4}, "Cl 3p": {"electrons_per_atom": 5.3, "centre_eV": -1.69, "lower_mark_eV": -4.4, "upper_mark_eV": -0.3}}, "shares_within_0.3_eV_of_the_valence_band_top_percent": {"Cl 3p": 94, "Ru 4d": 6, "the rest": 1}, "shares_within_0.3_eV_of_the_conduction_band_bottom_percent": {"Ru 4d": 59, "Cl 3p": 39, "the rest": 2}, "shares_of_the_highest_filled_state_percent": {"Cl 3p": 89, "Ru 4d": 10, "the rest": 1}, "shares_of_the_lowest_empty_state_percent": {"Ru 4d": 61, "Cl 3p": 37, "the rest": 2}}, "structure": {"cell": {"a": 6.051, "b": 6.239, "c": 7.615, "alpha": 84.12, "beta": 77.51, "gamma": 80.33}, "sites": [["Rb", "1a", 0, 0, 0], ["Ru", "1f", 0.5, 0, 0.5], ["H", "2i", 0.3695, 0.4146, 0.2008], ["Cl", "2i", 0.1416, 0.1977, 0.5518], ["Cl", "2i", 0.208, 0.457, 0.1065], ["Cl", "2i", 0.3546, 0.6969, 0.6561], ["Cl", "2i", 0.4442, 0.8935, 0.2332]], "relaxed_in": "r²SCAN+rVV10", "starting_structure": "a calculated one from the Alexandria database"}, "ground_state": {"method": "r²SCAN+rVV10", "program": "our DFT code", "energy_above_hull_meV_per_atom": 11, "magnetic_order": "antiferromagnetic"}, "notes_on_the_results": {"notes": ["The highest energy at which Rb 4p holds most of the states is −8.58 eV, and the next band begins 3.00 eV above that.", "The remaining notes are on the crystal's structure and ground state.", "The ground state leaves out spin–orbit coupling, which is strong on Ru, and can change or remove the moments, and with them the order and any gap."]}, "run_times": {"this_property": ["Our DFT code, r²SCAN+rVV10 single point with density of states (24 atoms, 48 k-points, 448-point k-mesh for the density of states, spin-polarised): 3.0 min on 16 vCPUs (Intel Xeon)."]}}